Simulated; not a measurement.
{"fragment": "MoO2Br2", "formula": "MoO2Br2", "covered_by": "O*, 9 in the cell, or 8.0 a nm²", "face": "Mo(110)", "about": "Part of a network of reactions for the thermal atomic layer deposition of Mo on itself. The slab was cut from the crystal at rev-vdW-DF2's lattice (a = 3.149 Å), and is 6.7 Å thick, with its lowest 50% of atoms held. In rev-vdW-DF2's tests of this slab with Cl, CO and an adatom, a finer k-mesh than the energies' moved an energy of adsorption by up to 0.03 eV (1.5%), a wider cell (where the site was the same) by 0.02 eV (0.8%), and more held layers by 0.02 eV (0.9%), where the percentages are of those energies' mean size. ", "method": "Plane-wave PAW DFT in our DFT code. rev-vdW-DF2 made the structures and vibrations, from starts that learned potentials proposed, and r²SCAN+rVV10, optB88-vdW and RPBE are single points on those structures. optB88-vdW is close kin to rev-vdW-DF2, so their agreement shows little. RPBE has no dispersion, so it binds large fragments too weakly, to the slab and to each other. A star marks what is adsorbed. Energies are electronic, with no zero-point energy unless they say so. PET-MAD ran with D3 dispersion. The slab is Mo64, with its lowest 32 atoms held, in a cell of 1.12 nm² by 22.5 Å, with a dipole correction. Its k-mesh is 2×2 shifted for structures and 3×3 for energies, which are extrapolated from a Gaussian smearing of 0.2 eV. Each energy had a search for lower electronic states. rev-vdW-DF2's also tested for a magnet, and the other methods have spin only where it found one. In a bond or a structure the slab's atoms are marked (s) and the layer's (l), and z is from the slab's highest atom under the layer alone. Atoms count as bonded within 1.22 times the sum of their covalent radii plus 0.1 Å, and hollows of different stacking aren't told apart. Wavenumbers are with the slab held still, so by the reduced mass the stretch of a bond to one of its atoms is too low, by up to about half where that atom is much the lighter. The layer is held still too, so the stretch of a heavy atom's bond to one of its light atoms can be several times too low. The layer's copies are spectators, and whatever the equation names is added to them. Every structure has that same count, which stay whole on the slab but are arranged anew, and its energy is taken against the layer alone, as its own search arranged it, which needn't be the lowest way. What is added can squeeze the spectators into the rest of a small cell, which can cost more than on a wide face at this coverage. Only a metal atom that is added, bare or in a complex, may bond to spectators, and not if one of its ligands is their like. Any other bond to one counts as another species, and so as another step. Whether such a layer would form, or last at a process's temperature, isn't tested here.", "the_layer_alone_in_rev-vdW-DF2": {"copies_by_their_bonds": {"O to 3 Mo": 9}}, "known_errors": ["Against 9 binding energies of H, O and small molecules on Ru, Rh and Ir, derived from measurements, the mean absolute error was 0.33 eV (29% of the mean size) in rev-vdW-DF2, 0.49 (43%) in r²SCAN+rVV10, 0.33 (29%) in optB88-vdW and 0.29 (25%) in RPBE. In rev-vdW-DF2, all of them were too strong. RPBE's error is mostly that of NH₃ and two alkanes, which it binds too weakly or not at all. In rev-vdW-DF2, 7 differences between them of over 0.2 eV (0.61 on average) were 25% off, and 100% had the right sign. So rev-vdW-DF2 missed our pass mark (0.2 eV and 25%, with differences under 50% off and 85% right in sign). Trends between faces are barely tested. No measured case had a halogen, a precursor or a large ligand, or was on Mo or a compound.", "In all 26 whole reactions that were checked against tabulated enthalpies (of metal halides, carbonyls and RuO₄), all four methods put the way from the gaseous precursor to the film too far uphill, by a mean 1.6 to 1.9 eV a molecule (47% to 57% of the mean size). Their spread doesn't show this error, and how it's shared among the steps is unknown.", "That check is of clean faces. Among spectators only two values were checked, water's binding among O on Ru and CO's barrier to burning among O on Rh (with 0.44 of a layer, against the measured 0.5), and the mean absolute error was 0.18 eV (20% of the mean size) in rev-vdW-DF2, 0.33 (37%) in r²SCAN+rVV10, 0.18 (21%) in optB88-vdW and 0.27 (30%) in RPBE. These are too few for a pass.", "A lower arrangement may exist. A fragment that is no step's reactant has seldom had such a start.", "Of 161 random states and tops on covered faces, a search twice as long from another seed found one lower by over 0.1 eV for 29 (18%), by 1.12 eV at most, and only a higher one for 25. It found one for 1 of the 2 that had none.", "In 14 random cases with no spin in the narrower cells, VASP's r²SCAN+rVV10 gave the saddles' heights over their two ends within 0.008 eV of this program's on average (1.0% of their mean size), and 0.04 eV at worst."], "search": "The learned potential PET-MAD relaxed 56 starts, and then 48 changes to the lowest. The starts brought the free molecule down onto the layer or into a hole in it, or took its poses from the clean face, so a lower form may lie behind a barrier. Some were set aside, as it bonded to a spectator (16 starts); it broke up (1 start). Another learned potential relaxed the lowest again. DFT relaxed 5 of the proposed structures.", "reaction": "MoO2Br2(g) → MoO2Br2*", "its_energy_eV": {"covered": {"rev-vdW-DF2": -3.84, "r²SCAN+rVV10": -4.36, "optB88-vdW": -3.63, "RPBE": -1.37, "range": "2.99 eV, 91% of their mean size (0.73 eV without RPBE)", "signs": "agree"}, "clean": {"rev-vdW-DF2": -5.44, "r²SCAN+rVV10": -6.05, "optB88-vdW": -5.37, "RPBE": -3.3}}, "rise_from_the_clean_face_eV": {"rev-vdW-DF2": 1.6, "r²SCAN+rVV10": 1.68, "optB88-vdW": 1.74, "RPBE": 1.93, "range": "0.33 eV, 19% of their mean size (0.14 eV without RPBE)", "signs": "agree"}, "entrance": "PET-MAD pressed the molecule through the layer onto the slab and lifted it off in several ways, and DFT relaxed only the highest point of the lowest one or two, with the height of its centre held and springs that keep its bonds from stretching far, which can raise it. A point whose layer then moved by over 0.8 Å is passed over, so the easiest way in may be lower. It lay 2.8 Å from the slab, and at -0.40 eV against the free molecule in rev-vdW-DF2. So no clear barrier over the gas was seen, but the potential may hide one further in. The layer moved by up to 0.6 Å in that relaxation, so a point further in may lie higher.", "in_rev-vdW-DF2": {"bonded": "Mo to 4 Mo; Br to 2 Mo; Br to 3 Mo; O to 3 Mo (×2)", "bonded_on_the_clean_face": "Mo to 4 Mo; Br to 3 Mo; Br to 2 Mo; O to 2 Mo; O to 3 Mo", "bonds_to_the_slab_Å": {"Mo1–Mo(s)": [2.52, 2.59, 2.61, 2.87], "Br2–Mo(s)": [2.78, 2.92], "Br3–Mo(s)": [2.84, 2.86, 2.95], "O4–Mo(s)": [2.07, 2.12, 2.17], "O5–Mo(s)": [2.05, 2.13, 2.22]}, "own_bonds_Å": {"Mo1–Br2": 2.64, "Mo1–Br3": 2.62, "Mo1–O4": 2.12, "Mo1–O5": 2.14}, "bader_charge_e": -2.17, "bader_charges_e": {"Mo1": 0.83, "Br2": -0.43, "Br3": -0.44, "O4": -1.06, "O5": -1.07}, "work_function_eV": {"the_layer_alone": 5.43, "with_it": 5.26}, "wavenumbers_cm-1": "43 61 101 108 118 118 192 216 238 352 361 378 395 519 521", "to_the_nearest_spectators_Å": ["O4–O(l) 2.89", "O5–O(l) 2.95", "O4–O(l) 3.15"], "structure_Å": "Mo1 0.00 0.00 1.62; Br2 -0.05 2.55 2.29; Br3 -2.56 -0.27 2.11; O4 2.01 0.48 1.18; O5 0.12 -2.10 1.23; Mo(s) -1.82 1.21 -0.23; Mo(s) -1.15 -1.40 -0.23; Mo(s) 0.87 1.46 -0.25; Mo(s) 1.62 -1.22 -0.02; Mo(s) -0.04 3.89 -0.14; Mo(s) -3.75 -1.40 -0.21; Mo(s) 3.56 1.31 -0.10; Mo(s) -0.12 -3.87 -0.09; O(l) 4.90 0.37 1.08; O(l) 1.22 -4.83 1.06; O(l) 3.96 2.96 1.06"}, "doubts": ["Some of these results are doubtful; see the notes after them."], "notes_on_the_results": {"doubts": ["On PET-MAD 7 of 56 starts of MoO2Br2* broke up, so it may split where it reaches the slab, as most of those starts put it in a ready hole in the layer. Its state is only the lowest that stayed whole.", "On PET-MAD 97 of 112 starts of MoO2Br2* on the clean face broke up, so it may split as it lands. Its state is only the lowest that stayed whole."]}, "run_times": ["a search for a fragment's layers with the learned potential PET-MAD (89 atoms): 1,288 s on 16 vCPUs (AMD EPYC).", "anneals by molecular dynamics, and relaxations with a learned potential, and not DFT (73 atoms): 126 s on one shared H100.", "relaxations with a learned potential, and not DFT, 2 runs (73 to 78 atoms): 1 s each on one shared H100.", "rev-vdW-DF2 relaxation of a slab in our DFT code, 10 runs (73 to 78 atoms): 36 to 303 s each on 16 vCPUs (AMD EPYC, Intel Xeon).", "rev-vdW-DF2 single point on a slab in our DFT code, with a search for lower electronic states, 6 runs (73 to 78 atoms): 18 to 751 s each on 16 vCPUs (AMD EPYC, Intel Xeon).", "a search for a fragment's poses with the learned potential PET-MAD (69 atoms): 492 s on 16 vCPUs (AMD EPYC).", "a search for a fragment's poses among spectators with the learned potential PET-MAD (78 atoms): 708 s on 16 vCPUs (Intel Xeon).", "r²SCAN+rVV10 single point on a slab in our DFT code, with a search for lower electronic states, 4 runs (73 to 78 atoms): 95 to 304 s each on 16 vCPUs (AMD EPYC, Intel Xeon).", "optB88-vdW single point on a slab in our DFT code, with a search for lower electronic states, 4 runs (73 to 78 atoms): 36 to 154 s each on 16 vCPUs (AMD EPYC, Intel Xeon).", "RPBE single point on a slab in our DFT code, with a search for lower electronic states, 4 runs (73 to 78 atoms): 32 to 49 s each on 16 vCPUs (AMD EPYC).", "rev-vdW-DF2 force constants of an adsorbate by finite differences in our DFT code (78 atoms): 374 s on 16 vCPUs (AMD EPYC).", "rev-vdW-DF2 relaxation with a molecule's height held in our DFT code, with the learned potential PET-MAD choosing the steps, 2 runs (78 atoms): 225 to 280 s each on 16 vCPUs (AMD EPYC, Intel Xeon)."]}